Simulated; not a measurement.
{"subject": "Diffusion of one Zn adatom on monolayer 1T-PtSe₂", "series": ["Adatoms on monolayer 1T-PtSe₂, in which the adatom changes", "Zn adatoms on free-standing monolayers, in which the monolayer changes"], "substrate": "The cell has Pt₁₆Se₃₂ and one adatom, in 14.74 × 14.74 Å at 60°, and is 18.2 Å high. The sheet is free-standing, with no atom held, and its unstrained r²SCAN+rVV10 lattice constant is 3.684 Å. The clean slab was relaxed in each semilocal method, also from one random shake, which found nothing lower by over 0.02 eV.", "method": {"r²SCAN+rVV10": "Plane-wave PAW in the DFT code, with a cutoff of 570 eV (the middle of a smooth one), 2 × 2 k-points centred on Γ, Gaussian smearing of 0.01 eV extrapolated to zero, and a dipole correction. Spin is collinear, with a free moment. Each site and saddle is converged to 0.03 eV/Å on DFT's own forces, and each saddle's DFT curvature along its path is negative or nearly zero, unless a doubt says otherwise. Forces had an SCF tolerance of 1e-6 eV an atom, which is looser than the default. Each energy had the default, and the program's search for lower electronic states.", "rev-vdW-DF2": "Converged in the same way at its own lattice constant (+0.9%), with a cutoff of 420 eV. Its points began at r²SCAN+rVV10's, and it had no search of its own for other sites or paths.", "PBEsol": "Converged in the same way at its own lattice constant (+0.4%), with a cutoff of 420 eV. Its points began at r²SCAN+rVV10's, and it had no search of its own for other sites or paths.", "HSE06+D3(BJ)": "Single points on r²SCAN+rVV10's structures, at 420 eV, with the search for lower electronic states. D3 has its published weights, under which its coefficients can jump along a path, so the barriers are HSE06's without it. Only each route's highest saddle was repeated.", "search": "The learned potential PET-MAD-S v1.6.0 and then PET-OMat-S v1.0.0, corrected to this case's 22 r²SCAN+rVV10 points, proposed the structures. From 8 unlike places it found 2 sites and traced 2 paths between sites. Exchange with the surface's atoms isn't covered. Every energy here is DFT's, but which sites a saddle joins, and the stability of each point in other directions, rest on that corrected potential.", "left_out": "The energies have no zero-point or thermal part, and no spin–orbit coupling. The cell is neutral, and the surface has no defects but those named."}, "known_errors": ["Against 87 measured barriers on flat faces, mostly of metals, r²SCAN+rVV10's median error is 26% (0.08 eV), more often too high than too low, which misses our mark of 20%. Between cases that share an adatom or a substrate and differ by over 0.1 eV, it has the right order in 169 of 186 pairs, with a mean error of 47% of the mean difference. The measurements have errors too, and those of different laboratories sometimes differ severalfold. Only 9 of them aren't on metals (Ge(001), Si(001), TiO2(110), graphene), and there the median error is 31% (0.09 eV), or 26% in PBEsol.", "Against 26 measured adsorption energies of metal atoms, nearly all on metals, r²SCAN+rVV10's median error is 26% (0.53 eV; always guessing the measured median gives 15%), and it binds too strongly in 21. That misses our mark of 10%.", "A harder search from other starts, begun on another potential, was made for 10 random cases of this sort. It changed 1 of 8 barriers by over 0.03 eV (+0.03 eV), and 1 more had a value in only one of the searches. Rearranged structures are only met by chance, and it met one over 0.1 eV below the usual search's lowest in none of those cases. In one its lowest site was 0.4 eV (15%) higher.", "In 5 random cases on sheets, a wider cell changed barriers by a mean of 0.01 eV (2% of their mean size) and at most 0.02 eV, and adsorption energies by a mean of 0.03 eV (1% of their mean size) and at most 0.08 eV. In 1 case the larger cell gave no barrier."], "meanings": "An adsorption energy is from the clean slab and the free atom, and is negative where the atom binds. A barrier for hopping is the highest saddle on the lowest route that was found from the adatom's lowest site to a copy of it, less that site's energy. A structure counts as rearranged, and not as a site, if an atom of the slab has left its place, or if the adatom lies over 2 Å below where it would touch the slab from above (by covalent radii).", "doubts": ["Some of these results are doubtful; see the notes after them."], "energies_eV": {"barrier for hopping, in the easiest direction": {"r²SCAN+rVV10": 0.109, "rev-vdW-DF2": 0.026, "PBEsol": 0.142}, "adsorption energy": {"r²SCAN+rVV10": -0.335, "rev-vdW-DF2": -0.19, "PBEsol": -0.367, "HSE06+D3(BJ)": -0.334}}, "not_found": ["HSE06 has no barrier for hopping in the easiest direction, as it puts the saddle's structure 0.026 eV below the site's."], "agreement_between_methods": ["The barrier for hopping spans 0.116 eV among these 3 methods, or 126% of their mean size.", "The adsorption energy spans 0.177 eV among these 4 methods, or 58% of their mean size.", "They agree on the sign of each energy that more than one of them gives."], "rates_per_second": {"about": "At 25, 100, 250 and 400 °C, for crossing one copy of that saddle from the site that its barrier counts from, by transition-state theory with no tunnelling or recrossing. Every method takes r²SCAN+rVV10's prefactors, which treat the adatom alone, on a held slab, as a quantum harmonic oscillator. The prefactors haven't been checked against measurements, and an error of 0.1 eV in a barrier changes a rate 49-fold at 25 °C and 5.6-fold at 400 °C.", "hopping, in the easiest direction": {"prefactor": "5.2e12, 5.2e12, 5.2e12, 5.2e12 (from vibrations of 1.8, 2.2 and 2.2 THz at the site, and 1.2 and 1.4 THz across the saddle)", "note": "The barrier is under 3 kT from 25 °C in rev-vdW-DF2, and from 250 °C in r²SCAN+rVV10, and from 400 °C in PBEsol. The motion is then no longer by separate hops, and the rate is only a scale.", "r²SCAN+rVV10": "7.5e10, 1.8e11, 4.6e11, 8.0e11", "rev-vdW-DF2": "1.9e12, 2.3e12, 2.9e12, 3.3e12", "PBEsol": "2.1e10, 6.3e10, 2.2e11, 4.5e11", "fastest_over_slowest": "91, 37, 13, 7.4"}}, "routes_in_r²SCAN+rVV10": {"barrier for hopping, in the easiest direction": "Routes of this height span the whole plane. On the corrected potential one of them has 2 moves, of 2.2 and 2.2 Å, and advances by (-1.8, 3.2) Å."}, "sites_and_saddles_in_r²SCAN+rVV10": {"lowest site": {"place": "the site above a chalcogen of the lower plane", "nearest_neighbours_A": "2 Se at 2.72, 1 Se at 2.73", "height_over_the_clean_slab's_outermost_atom_A": 1.71, "most_displaced_atom_of_the_slab": "Se, by 0.09 Å", "adatom's_Bader_charge_e": 0.35, "adatom's_Hirshfeld_moment_muB": 0.0, "highest_filled_and_lowest_empty_level_at_the_sampled_k_points_from_the_vacuum_eV": {"r²SCAN+rVV10": [-5.08, -4.25], "HSE06+D3(BJ)": [-5.1, -3.99]}, "atoms_around_the_adatom_A": "Zn 0.00 0.00 0.00; Se -1.89 -1.09 -1.64; Se 1.89 -1.09 -1.64; Se 0.00 2.18 -1.64; Pt 0.00 -2.13 -2.96; Pt -1.84 1.07 -2.96; Pt 1.84 1.07 -2.96"}, "saddle of the hop": {"energy_over_the_lowest_site_eV": 0.109, "place": "0.9 Å from the site above Pt", "nearest_neighbours_A": "2 Se at 2.98, 1 Pt at 3.72", "height_over_the_clean_slab's_outermost_atom_A": 2.34, "most_displaced_atom_of_the_slab": "Se, by 0.04 Å", "adatom's_Bader_charge_e": 0.15, "adatom's_Hirshfeld_moment_muB": 0.0, "highest_filled_and_lowest_empty_level_at_the_sampled_k_points_from_the_vacuum_eV": {"r²SCAN+rVV10": [-5.39, -4.36], "HSE06+D3(BJ)": [-5.44, -4.12]}, "adatom's_rough_share_of_the_motion_along_the_path": 0.96, "atoms_around_the_adatom_A": "Zn 0.00 0.00 0.00; Se 1.87 0.20 -2.31; Se -1.87 0.20 -2.31; Pt 0.00 -0.86 -3.63; Se 0.00 -2.99 -2.31; Se 0.00 3.41 -2.32"}, "other site 1": {"energy_over_the_lowest_site_eV": 0.091, "place": "the site above Pt", "nearest_neighbours_A": "2 Se at 3.06, 1 Se at 3.08, 1 Pt at 3.52", "height_over_the_clean_slab's_outermost_atom_A": 2.22, "most_displaced_atom_of_the_slab": "Se, by 0.03 Å", "adatom's_Bader_charge_e": 0.16, "adatom's_Hirshfeld_moment_muB": 0.0, "highest_filled_and_lowest_empty_level_at_the_sampled_k_points_from_the_vacuum_eV": {"r²SCAN+rVV10": [-5.37, -4.38]}, "atoms_around_the_adatom_A": "Zn 0.00 0.00 0.00; Se -0.02 -2.13 -2.20; Se 1.84 1.08 -2.20; Se -1.87 1.08 -2.20; Pt -0.02 0.01 -3.52; Se 3.68 -2.13 -2.22; Se -0.02 4.28 -2.22; Se -3.72 -2.13 -2.22"}}, "clean_surface": {"band_edges_on_a_Γ_centred_3x3_mesh_from_the_vacuum_eV": {"r²SCAN+rVV10": [-5.95, -4.36], "HSE06+D3(BJ)": [-6.08, -4.12]}, "the_same_at_the_k_points_of_the_adatom's_runs,_which_can_miss_the_edges": {"r²SCAN+rVV10": [-5.95, -4.35], "HSE06+D3(BJ)": [-6.08, -4.12]}}, "free_atom": {"moment_muB": {"r²SCAN+rVV10": 0.0, "rev-vdW-DF2": 0.0, "PBEsol": 0.0, "HSE06+D3(BJ)": 0.0}}, "notes_on_the_results": {"doubts": ["For the saddle of the hop, the program warned in HSE06+D3(BJ) that D3's coefficients switch near this geometry, which affects the adsorption energy."]}, "run_times": ["r²SCAN+rVV10 scan of a sheet's lattice constant in the DFT code (3 atoms): 21 s on 8 vCPUs (AMD EPYC).", "r²SCAN+rVV10 relaxation of a clean slab (48 atoms): 189 s on 16 vCPUs (AMD EPYC).", "search for sites and paths on the learned potential PET-MAD-S v1.6.0 (49 atoms): 64 s on 8 vCPUs (AMD EPYC).", "r²SCAN+rVV10 single points that steer the search in the DFT code, 8 runs (49 atoms): 11 to 18 s each on one H100.", "search for sites and paths on the learned potential PET-OMat-S v1.0.0, corrected to the DFT points so far, 4 runs (49 atoms): 82 to 289 s each on 8 vCPUs (AMD EPYC, Intel Xeon).", "r²SCAN+rVV10 points that settle a minimum, and its search for lower states, in the DFT code, 2 runs (49 atoms): 36 to 46 s each on one H100.", "r²SCAN+rVV10 points that settle a saddle, and its search for lower states, in the DFT code (49 atoms): 45 s on one H100.", "r²SCAN+rVV10 single point of a clean slab, with the search for lower states, in the DFT code (48 atoms): 529 s on 16 vCPUs (Intel Xeon).", "r²SCAN+rVV10 states of a free atom in the DFT code (1 atoms): 24 s on 8 vCPUs (AMD EPYC).", "r²SCAN+rVV10 single point of a clean slab, for its band edges, in the DFT code (48 atoms): 19 s on 32 vCPUs (Intel Xeon).", "r²SCAN+rVV10 single points for the adatom's vibrations in the DFT code, 2 runs (49 atoms): 18 to 19 s each on one H100.", "rev-vdW-DF2 scan of a sheet's lattice constant in the DFT code (3 atoms): 20 s on 8 vCPUs (AMD EPYC).", "rev-vdW-DF2 relaxation of a clean slab, 2 runs (48 atoms): 35 to 145 s each on 16 vCPUs (Intel Xeon, Intel Xeon Platinum 8488C).", "rev-vdW-DF2 single point of a clean slab, with the search for lower states, in the DFT code (48 atoms): 95 s on 16 vCPUs (Intel Xeon).", "rev-vdW-DF2 states of a free atom in the DFT code (1 atoms): 14 s on 8 vCPUs (AMD EPYC).", "rev-vdW-DF2 points that settle a minimum, and its search for lower states, in the DFT code, 2 runs (49 atoms): 24 to 32 s each on one H100.", "rev-vdW-DF2 points that settle a saddle, and its search for lower states, in the DFT code (49 atoms): 49 s on one H100.", "PBEsol scan of a sheet's lattice constant in the DFT code (3 atoms): 13 s on 8 vCPUs (AMD EPYC).", "PBEsol relaxation of a clean slab, 2 runs (48 atoms): 21 to 378 s each on 16 vCPUs (AMD EPYC, Intel Xeon).", "PBEsol single point of a clean slab, with the search for lower states, in the DFT code (48 atoms): 104 s on 16 vCPUs (Intel Xeon).", "PBEsol states of a free atom in the DFT code (1 atoms): 11 s on 8 vCPUs (AMD EPYC).", "PBEsol points that settle a minimum, and its search for lower states, in the DFT code, 2 runs (49 atoms): 20 to 26 s each on one H100.", "PBEsol points that settle a saddle, and its search for lower states, in the DFT code (49 atoms): 33 s on one H100.", "HSE06+D3(BJ) single point of a clean slab, with the search for lower states, in the DFT code (48 atoms): 36 s on one H100.", "HSE06+D3(BJ) states of a free atom in the DFT code (1 atoms): 31 s on 8 vCPUs (AMD EPYC 9755).", "HSE06+D3(BJ) single point of a clean slab, for its band edges, in the DFT code (48 atoms): 9 s on one H100.", "HSE06+D3(BJ) single points, with the search for lower states, in the DFT code (49 atoms): 56 s on one H100."]}